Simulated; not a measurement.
{"series": "the reactions of one O vacancy (at O210, a vacancy of O) in a stack of amorphous HfO₂ on amorphous InGaZnO₄, by the reagent", "what_changes": "the reagent", "about": "These values are gathered from the members' own records, and the series may have further members that aren't given here. A pair of members is compared in the methods that have both. The methods disagree on it if two put it in opposite orders, each by more than any stated margin, and it's otherwise too close to tell if one is within that margin. Signs are counted likewise. A percentage is null where the mean size is within the margin. Agreement between methods doesn't show that they're right.", "quantities": [{"quantity": "the barrier from the start, in eV", "methods_and_checks": ["Plane-wave PAW DFT, with waves that fade out about a cutoff of 510 eV and end at 561, the one k-point (¼, ¼, ¼) and 0.01 eV of Gaussian smearing. A learned potential proposed each route, and r²SCAN and HSE06 each relaxed its ends and its elastic band, unless a member's note says otherwise. The other hybrids are single points on HSE06's path, and the other functionals on r²SCAN's. Each member has its own lowest route, so the partner atoms can differ, as well as what the series changes. A route has a start and an end. Each is this route's own local minimum, with the reactants or the products side by side, and their lowest form can lie well under it. Against 10 measured activation energies of H₂'s reaction with dangling bonds and of the H's loss, with zero-point terms, HSE06 was 0.35 eV off on average (16% of their size). That missed our marks, but beat predicting no change between like cases. The others' mean misses were: HISS 0.36 eV (17%), r²SCAN 0.39 eV (18%). At the Si and Ge of a channel, its barriers counted from H₂ in the gas were on average 0.33 eV too low (21%), and its energies to free an H atom 0.48 eV too high (18%). Some of the measured barriers count from H₂ dissolved in the oxide, which could move that first error by 0.1 eV (6%) either way. Those are all in Si, SiGe, SiC or SiO₂, and no other material's, passivant's or step's energy was checked."], "members": [{"member": "H that leaves", "note": "The step is H in the O vacancy → the vacancy + H on a nearby anion, in a cell of charge +1. In HSE06 O201 has left its own site at the end, and lies 0.6 Å from the vacancy's. So the vacancy has moved, and the energies that use the end include that move. In HSE06 the program warned that an end may lie above its minimum, which would make the barrier from it too low. In HSE06 and r²SCAN an atom over 5 Å away moves by over 0.4 Å between the ends, so the energies may include a change in the stack itself. The two paths differ in whether Zn41–O191 and Zn57–O117 change, so some of the functionals' spread may come from that.", "HSE06": 2.67, "HISS": 2.87, "r²SCAN": 2.65}, {"member": "a proton that strips its H", "note": "The step is H in the O vacancy + H on a nearby anion → the vacancy + H₂, in a cell of charge +2. In HSE06 the end's H₂ is stretched, so it is bound to the site and not free.", "HSE06": 0.7, "HISS": 0.76, "r²SCAN": 0.58}], "agreement": {"margin": 0.05, "all methods": {"on_each_member's_sign": {"agree": 2, "disagree": 0}, "on_each_pair's_order": {"agree": 1, "disagree": 0}}, "HISS against HSE06": {"on_each_member's_sign": {"agree": 2, "disagree": 0}, "on_each_pair's_order": {"agree": 1, "disagree": 0}, "mean_difference": 0.13, "mean_absolute_difference_as_percent_of_the_mean_size": 7.7, "mean_absolute_difference_in_changes_between_members_as_percent_of_their_mean_size": 7.1}, "r²SCAN against HSE06": {"on_each_member's_sign": {"agree": 2, "disagree": 0}, "on_each_pair's_order": {"agree": 1, "disagree": 0}, "mean_difference": -0.07, "mean_absolute_difference_as_percent_of_the_mean_size": 4.2, "mean_absolute_difference_in_changes_between_members_as_percent_of_their_mean_size": 5.1}}}]}